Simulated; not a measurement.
{"formula": "KGeON", "space_group": "Pca2_1", "property": "orbital make-up of the electronic states", "method": {"name": "r²SCAN, with Löwdin's projections of the states", "program": "our DFT code", "known_error": "In our tests on 61 crystals, our DFT code and VASP agreed within 0.05 eV on a centre and 1 point on a share nine times in ten, but another choice of orbitals often changes a share by 10 to 60% of itself, and typically moves a centre by 0.1 eV, or by 0.3 for an early metal's d and 0.7 for a metal's p."}, "notes": ["Our DFT code projects the states on free atoms' orbitals, made orthogonal by Löwdin's method, and our own script averages over energy, so counts and shares are approximate.", "A shell's centre is the mean energy of the middle 80% of its filled states, over all its element's atoms, and its marks are the means around their 10% and 90% points. Its count includes its share of the bonds, so a formally empty shell has one too.", "What a shell has below the lowest energy that is counted, as in the 2s bands of N, O and F, is left out, so its count can be short.", "Energies are from the valence-band top, and states are counted down to −12 eV, or −17 for K 3p and Ge 4s. A shell may have gaps between its marks, so its centre is a mean and needn't be a level. Weight in a distant band can pull a mark far out, and the centre too.", "The shares of the highest filled and the lowest empty state are means over any states that are degenerate with them. Those within 0.3 eV can differ, since a flatter band nearby can outweigh that state.", "The remaining notes are on the crystal's structure and ground state.", "The gap in r²SCAN is typically 20 to 30% too narrow, by our tests."], "caution": "Some of these results are doubtful; see the notes after them.", "structure": {"cell": {"a": 5.744, "b": 8.073, "c": 5.23}, "sites": [["K", "4a", 0.0461, 0.1372, 0], ["Ge", "4a", 0.091, 0.5949, 0.0302], ["O", "4a", 0.0295, 0.8044, 0.9964], ["N", "4a", 0.127, 0.5413, 0.3748]], "relaxed_in": "r²SCAN", "starting_structure": "a calculated one from the Materials Project"}, "values": {"filled_shells": {"K 3p": {"electrons_per_atom": 6.0, "centre_eV": -12.17, "lower_mark_eV": -12.4, "upper_mark_eV": -12.0}, "Ge 4s": {"electrons_per_atom": 0.7, "centre_eV": -8.19, "lower_mark_eV": -15.1, "upper_mark_eV": -4.8}, "Ge 4p": {"electrons_per_atom": 1.2, "centre_eV": -3.82, "lower_mark_eV": -6.4, "upper_mark_eV": -2.0}, "O 2p": {"electrons_per_atom": 5.1, "centre_eV": -1.53, "lower_mark_eV": -3.7, "upper_mark_eV": -0.5}, "N 2p": {"electrons_per_atom": 4.4, "centre_eV": -2.85, "lower_mark_eV": -7.3, "upper_mark_eV": -0.3}}, "shares_within_0.3_eV_of_the_valence_band_top_percent": {"N 2p": 70, "O 2p": 26, "Ge 4p": 1, "the rest": 3}, "shares_within_0.3_eV_of_the_conduction_band_bottom_percent": {"Ge 4s": 21, "O 2p": 6, "N 2p": 3, "Ge 4p": 1, "the rest": 69}, "shares_of_the_highest_filled_state_percent": {"N 2p": 81, "O 2p": 15, "Ge 4p": 1, "the rest": 3}, "shares_of_the_lowest_empty_state_percent": {"Ge 4s": 21, "O 2p": 5, "N 2p": 1, "Ge 4p": 1, "the rest": 73}}, "ground_state": {"method": "r²SCAN", "program": "our DFT code", "energy_above_hull_meV_per_atom": 0, "magnetic_order": "none"}, "notes_on_the_results": {"notes": ["The highest energy at which K 3p holds most of the states is −11.88 eV, and the next band begins 3.40 eV above that.", "The rest of the states lies in shells that aren't named, such as most elements' outer s, or in no orbital, as between the atoms. At the conduction-band bottom it is so large that the named shells are a poor description. Most metals' empty p shells aren't projected on, so their neighbours' counts and shares take in part of that weight."]}, "run_times": {"this_property": ["Our DFT code, r²SCAN single point with density of states (16 atoms, 75 k-points, 770-point k-mesh for the density of states): 29 s on 16 vCPUs (AMD EPYC)."]}}